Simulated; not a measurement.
{"conductor": "NiSi2 (fluorite)", "grain_boundary": "asymmetric 41.0° boundary (1 -11 7)/(3 -3 1) (Σ57)", "series": ["Asymmetric high-angle grain boundaries in NiSi2 (fluorite)", "The asymmetric 41.0° boundary (1 -11 7)/(3 -3 1) (Σ57) in cubic conductors"], "method_of_the_energies": "Plane-wave PAW DFT in our DFT code, at 0 K, without vibrations or spin–orbit coupling. The periodic cell has 222 atoms, and two boundaries about 16 Å apart, which an inversion makes alike. r²SCAN relaxed its atoms (to 0.015 eV/Å, on a coarser mesh, and without the program's test for saddles) and its third vector. The energies are single points on a mesh of 22 k-points in the whole zone, in a single layer along the normal, with a Gaussian smearing of 0.15 eV extrapolated to none, and with the search for lower electronic states on. Those in PBEsol and RPBE are on r²SCAN's structures, scaled evenly to each method's own bulk volume. The plane waves fade out smoothly around 480 eV in r²SCAN, 450 eV in PBEsol and 450 eV in RPBE. The boundary's energy is the excess over the perfect crystal, on the same k-points in the plane, so that much of their error cancels.", "method_of_the_resistance": "Landauer transmission at zero bias between two semi-infinite perfect crystals, from plane-wave PAW DFT in our DFT code, in r²SCAN, PBEsol and LAK (the meta-GGA of Lebeda, Aschebrock and Kümmel), all on one structure. The junction's potential comes from a slab of 330 atoms, with about 15 Å or more of each crystal, k-points that span 38 Å or more, a Gaussian smearing of 0.1 eV and no search for lower electronic states. Each crystal's potential comes from a bulk run of its own. The plane waves fade out smoothly around 480 eV in r²SCAN, 360 eV in PBEsol and 570 eV in LAK. The conductance per area, G, is averaged over the electrons' energies at 300 K, with the atoms at rest, and is summed over 52 inequivalent k-points in r²SCAN, on a fixed mesh of 10×10. With G₁ and G₂ the perfect crystals' ballistic conductances, the specific resistance is 1/G − (1/G₁ + 1/G₂)/2, a formula that takes the arriving electrons' directions to be randomised. 1 fΩ m² is 10⁻¹⁵ Ω m². The junction is one boundary of the periodic cell, cut midway to the next on each side, and not relaxed again. The program's second, refined self-consistent run was left out.", "structure_found_by": "Learned potentials only proposed the structures. 4 independent searches, and one more from their best, made 11,153 trials on the learned PET-MAD-XS, many with annealing, that varied the grains' slide and the boundary's number of atoms, and exchanged unlike atoms, at the crystal's own composition. The learned PET-MAD ranked the best, and another learned potential annealed the lowest again. r²SCAN relaxed 23 candidates, and this is the lowest that ended soundly, as the relaxation's mesh ranked them. No larger repeat was tried, and the search kept the boundary to a layer about 10 Å thick.", "tests": "These tests began from our usual meshes, which have a single layer of k-points along the normal. We tested one randomly drawn high-angle boundary in each of nine conductors, in r²SCAN. Grains about 1.7 times as thick changed the energy by at most 3%. Outside MoSi2, they changed the resistance by 4% in Cu and by under 2% in the rest. In six, 18 Å of each crystal in place of 11, and a finer sum over k-points, each changed the resistance by under 1%. MoSi2's changed by 7% with a longer slab and by 2% with a finer sum. Searches twice as long, from other seeds, changed the energy by at most 1.9% for eight boundaries in elemental metals and eight in compounds, but two of their resistances by 5 and 9%. For one boundary each in CoAl, RhAl, IrAl, NiSi and NiSi2, 22 Å of each crystal in place of 15 changed the resistance by at most 0.4%, though a crystal's potential had strayed by up to 0.5 eV. On 15 ordered grain boundaries in 11 conductors, 25 Å of each crystal in the slab changed the resistance by at most 0.5%. As a second code, SIESTA with TBtrans repeated 21 of our smaller general boundaries and faults in PBEsol, on the same structures and by the same formula. Of those, 9 had guests, and all were drawn at random. Our DFT code's whole resistance differed from SIESTA's by a median 0.9%, and by at most 19%.", "lab_check": "We found no usable measurement of the resistance of a boundary or fault in such a compound. On elemental metals' clean boundaries this method missed its lab check, as in earlier studies, since real polycrystals resisted up to several times as much. These energies haven't been compared with measurements.", "geometry": {"chosen": "At random, from the boundaries with unlike planes on the two sides that fit a small periodic cell, are turned by over 15° and lie over 10° from a symmetric one, leaving out those near Σ3 to Σ11. It stands for a general boundary, but isn't a draw from a real film's.", "lower grain": {"plane": "(1 -11 7)", "along_x": "[-1 -2 -3]"}, "upper grain": {"plane": "(3 -3 1)", "along_x": "[-1 -2 -3]"}, "disorientation_deg": 41.0, "that_smallest_equivalent_rotation's_axis_from_the_boundary's_normal_deg": 90, "sigma": 57, "largest_strain_of_either_grain_in_the_plane_percent": 0.0, "r²SCAN_lattice_constants_A": [5.386, 5.386, 5.386]}, "energy_J_m2": {"r²SCAN": 0.93, "PBEsol": 0.98, "RPBE": 0.82}, "resistance": {"r²SCAN": {"specific_resistance_fOhm_m2": 3.7, "conductance_per_fOhm_m2": 0.1809, "perfect_crystal's_ballistic_conductance_per_fOhm_m2": {"lower grain": 0.542, "upper grain": 0.554}, "percent_of_channels_reflected": {"lower grain": 66.6, "upper grain": 67.4}, "percent_that_must_reflect_for_want_of_a_channel_at_the_same_wavevector_of_this_cell": {"lower grain": 10.0, "upper grain": 12.0}, "change_in_the_resistance_on_every_other_k_point_percent": -1.8}, "PBEsol": {"specific_resistance_fOhm_m2": 3.03, "conductance_per_fOhm_m2": 0.2114, "perfect_crystal's_ballistic_conductance_per_fOhm_m2": {"lower grain": 0.58, "upper grain": 0.597}, "percent_of_channels_reflected": {"lower grain": 63.6, "upper grain": 64.6}, "percent_that_must_reflect_for_want_of_a_channel_at_the_same_wavevector_of_this_cell": {"lower grain": 9.0, "upper grain": 11.0}, "change_in_the_resistance_on_every_other_k_point_percent": -0.9}, "LAK": {"specific_resistance_fOhm_m2": 4.21, "conductance_per_fOhm_m2": 0.1639, "perfect_crystal's_ballistic_conductance_per_fOhm_m2": {"lower grain": 0.521, "upper grain": 0.534}, "percent_of_channels_reflected": {"lower grain": 68.6, "upper grain": 69.3}, "percent_that_must_reflect_for_want_of_a_channel_at_the_same_wavevector_of_this_cell": {"lower grain": 10.0, "upper grain": 12.0}, "change_in_the_resistance_on_every_other_k_point_percent": -3.1}}, "its_range_across_methods_as_percent_of_their_mean": 32.2, "resistivity_that_one_such_boundary_across_a_line_every_10_nm_would_add_uOhm_cm": {"r²SCAN": 37.0, "PBEsol": 30.3, "LAK": 42.1}, "resistance_over_that_of_a_wall_that_scatters_every_electron_at_random": {"r²SCAN": 2.0, "PBEsol": 1.8, "LAK": 2.2}, "copper_by_the_same_methods": {"of": "the same boundary", "specific_resistance_fOhm_m2": {"r²SCAN": 0.194, "PBEsol": 0.192, "LAK": 0.199}, "this_one's_over_that": {"r²SCAN": 19, "PBEsol": 16, "LAK": 21}}, "another_form_of_this_boundary": {"about": "In r²SCAN, the highest form on which one of the searches ended, as the relaxation's mesh ranked them.", "energy_J_m2": 0.99, "specific_resistance_fOhm_m2": 4.01}, "the_boundary": {"about": "In r²SCAN, against the perfect crystal with as many atoms. An atom is disturbed if its dozen or so nearest neighbours lie, as a root mean square, over 0.23 Å from their places on either side, where one of the wrong element counts as missing.", "repeat's_area_A2": 94.8, "excess_volume_A3_per_A2": 0.45, "disturbed_atoms_per_nm2": 55.9, "thickness_of_their_layer_A": 9.0, "change_in_pairs_within_2.51_A_per_nm2": {"Si–Si": 10.5, "Si–Ni": -16.9, "Ni–Ni": 1.1}, "shortest_distances_A": {"Si–Si": {"here": 2.3, "in_the_bulk": 2.69}, "Si–Ni": {"here": 2.21, "in_the_bulk": 2.33}, "Ni–Ni": {"here": 2.48, "in_the_bulk": 3.81}}, "roomiest_hole's_distance_to_its_atoms_A": {"here": 2.5, "in_the_bulk": 2.33}}, "structure": {"repeat_in_the_plane_A": [[10.0765, 0.0, 0.0], [3.5987, 9.4119, 0.0]], "lower_crystal": {"fills_the_heights_below_A": -0.051, "vectors_A": [[-3.5987, -9.4119, 0.0], [10.0765, 0.0, 0.0], [-5.0382, -4.2381, 0.4119]], "atoms_A": [["Ni", 5.038, 0.0, 0.0], ["Si", 2.879, 0.826, -0.309], ["Si", -1.44, 2.477, -0.927]]}, "atoms_between_A": [["Ni", 5.038, 0.0, 0.0], ["Si", 11.522, 6.001, 0.076], ["Si", 10.796, 8.578, 0.281], ["Ni", 3.593, 5.171, 0.411], ["Si", 6.468, 1.765, 0.527], ["Si", 5.741, 4.348, 0.729], ["Ni", 8.619, 0.933, 0.814], ["Si", 5.035, 6.927, 0.907], ["Si", 0.704, 0.114, 1.123], ["Ni", 7.189, 6.094, 1.206], ["Si", 10.054, 2.697, 1.355], ["Si", 9.341, 5.272, 1.554], ["Ni", 2.126, 1.875, 1.675], ["Si", 8.621, 7.849, 1.728], ["Si", 4.279, 1.04, 1.95], ["Ni", 10.783, 7.037, 2.009], ["Si", 3.553, 3.638, 2.185], ["Si", 2.843, 6.205, 2.377], ["Ni", 5.711, 2.803, 2.47], ["Si", 12.208, 8.805, 2.553], ["Si", 7.879, 1.986, 2.769], ["Ni", 4.288, 7.972, 2.823], ["Si", 7.164, 4.557, 2.974], ["Si", 6.428, 7.141, 3.143], ["Ni", 9.307, 3.726, 3.299], ["Si", 2.108, 0.325, 3.418], ["Ni", 7.86, 8.875, 3.644], ["Si", 1.391, 2.923, 3.66], ["Si", 10.764, 5.49, 3.799], ["Si", 10.038, 8.088, 3.959], ["Ni", 2.828, 4.678, 4.15], ["Si", 5.692, 1.219, 4.199], ["Si", 4.957, 3.839, 4.418], ["Ni", 7.86, 0.455, 4.457], ["Si", 4.252, 6.44, 4.587], ["Si", 3.541, 9.063, 4.767], ["Ni", 6.432, 5.618, 4.865], ["Si", 9.308, 2.192, 5.12], ["Si", 8.628, 4.817, 5.277], ["Ni", 1.364, 1.367, 5.332], ["Si", 7.906, 7.382, 5.453], ["Si", 3.507, 0.56, 5.605], ["Ni", 10.051, 6.567, 5.651], ["Si", 2.782, 3.103, 5.962], ["Ni", 4.941, 2.228, 6.045], ["Si", 11.406, 8.328, 6.227], ["Si", 12.137, 5.711, 6.227], ["Ni", 3.531, 7.555, 6.413], ["Si", 7.064, 1.407, 6.478], ["Si", 6.225, 4.027, 6.598], ["Si", 5.736, 6.862, 6.685], ["Si", 8.452, 3.31, 7.16], ["Si", 4.924, 9.374, 7.171], ["Ni", 7.169, 8.509, 7.311], ["Si", 9.306, 7.52, 7.626], ["Ni", 10.703, 9.334, 8.23], ["Si", 4.922, 5.435, 8.293], ["Si", 12.822, 8.521, 8.304], ["Si", 2.573, 3.959, 8.309], ["Ni", 4.813, 3.207, 8.319], ["Si", 4.933, 0.816, 8.324], ["Ni", 2.856, 6.218, 8.439], ["Si", 10.823, 2.682, 9.195], ["Si", 8.668, 5.856, 9.255], ["Si", 6.413, 8.903, 9.354], ["Ni", 8.658, 3.493, 9.418], ["Ni", 0.675, 0.362, 9.485], ["Ni", 6.423, 6.594, 9.605], ["Si", 8.504, 1.156, 9.69], ["Si", 6.46, 4.195, 9.755], ["Si", 4.248, 7.374, 9.918], ["Si", 10.04, 9.043, 10.388], ["Si", 4.261, 2.771, 10.432], ["Si", 12.164, 5.904, 10.507], ["Ni", 4.28, 0.477, 10.801], ["Ni", 2.137, 3.601, 10.896], ["Ni", 10.043, 6.746, 10.917], ["Si", 10.059, 4.435, 10.999], ["Si", 2.111, 1.323, 11.037], ["Si", 7.91, 7.57, 11.069], ["Si", 7.92, 2.974, 11.583], ["Si", 3.557, 9.276, 11.648], ["Si", 5.739, 6.085, 11.717], ["Ni", 7.892, 0.676, 11.965], ["Ni", 5.762, 3.79, 11.977], ["Ni", 3.589, 6.959, 12.059], ["Si", 5.731, 1.474, 12.257], ["Si", 3.589, 4.625, 12.285], ["Si", 11.491, 7.767, 12.306], ["Si", 7.17, 9.397, 12.924], ["Si", 1.407, 3.121, 12.967], ["Si", 9.334, 6.259, 12.981], ["Ni", 9.322, 3.941, 13.196], ["Ni", 1.41, 0.811, 13.227], ["Ni", 7.172, 7.087, 13.245], ["Si", 9.325, 1.643, 13.514], ["Si", 7.181, 4.774, 13.517], ["Si", 5.027, 7.928, 13.561], ["Si", 5.019, 3.287, 14.116], ["Si", 7.178, 0.164, 14.126], ["Si", 2.856, 6.445, 14.176], ["Ni", 5.016, 0.982, 14.466], ["Ni", 2.874, 4.135, 14.474], ["Ni", 10.782, 7.272, 14.513], ["Si", 10.771, 4.942, 14.735], ["Si", 2.854, 1.817, 14.759], ["Si", 8.612, 8.084, 14.768], ["Si", 8.6, 3.451, 15.355], ["Si", 6.44, 6.589, 15.384], ["Si", 0.691, 0.32, 15.388], ["Ni", 6.445, 4.281, 15.663], ["Ni", 8.612, 1.15, 15.692], ["Ni", 4.301, 7.43, 15.721]], "upper_crystal": {"fills_the_heights_above_A": 15.847, "vectors_A": [[-2.1593, 3.1373, 0.0], [-5.758, -6.2746, 0.0], [1.4395, 3.3024, 1.2357]], "atoms_A": [["Ni", -1.465, 1.15, 15.692], ["Si", -3.624, 1.975, 16.001], ["Si", -7.943, 3.626, 16.619]]}}, "run_times": ["r²SCAN relaxation of the bulk, in our DFT code (3 atoms): 10 s on 16 vCPUs (AMD EPYC).", "search for the boundary's low forms, on the learned potentials PET-MAD-XS and PET-MAD, 5 runs: 5,463 to 5,546 s each on 32 vCPUs (AMD EPYC, Intel Xeon).", "anneals by molecular dynamics, and relaxations with a learned potential, and not DFT, 3 runs (222 to 231 atoms): 261 to 412 s each on one shared H100.", "r²SCAN relaxation of a form of the boundary, in our DFT code, 23 runs (222 to 231 atoms): 103 to 1,006 s each on 16 vCPUs (AMD EPYC, AMD EPYC 9755, Intel Xeon, Intel Xeon 6975P-C, Intel Xeon Platinum 8488C).", "r²SCAN single points of the grains' perfect crystals, in our DFT code (3 atoms): 9 s on 16 vCPUs (AMD EPYC).", "r²SCAN single point of the bicrystal, in our DFT code, 2 runs (222 to 228 atoms): 44 to 73 s each on one H100.", "r²SCAN single points of the grains' perfect crystals, in our DFT code (3 atoms): 23 s on one H100.", "PBEsol relaxation of the bulk, in our DFT code (3 atoms): 11 s on one H200.", "PBEsol single point of the bicrystal, in our DFT code (222 atoms): 30 s on one H100.", "PBEsol single points of the grains' perfect crystals, in our DFT code (3 atoms): 10 s on one H100.", "RPBE relaxation of the bulk, in our DFT code (3 atoms): 7 s on one H200.", "RPBE single point of the bicrystal, in our DFT code (222 atoms): 30 s on one H100.", "RPBE single points of the grains' perfect crystals, in our DFT code (3 atoms): 15 s on one H100.", "r²SCAN transmission in our DFT code, 2 runs (330 to 333 atoms): 125 to 134 s each on one H100.", "PBEsol transmission in our DFT code (330 atoms): 90 s on one H100.", "LAK transmission in our DFT code (330 atoms): 169 s on one H100."]}